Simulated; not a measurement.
{"material": "Fd-3m ZrMo₂(110) on Cmcm TiSi₂(021)", "family": "joints between two conductors", "design": {"substrate": "TiSi2 Cmcm", "film": "ZrMo2", "fit": 1}, "method": "One abrupt interface between two stoichiometric slabs in vacuum, at 0 K, with the film strained to the substrate. Indices are on the axes of each space group's standard setting. Each crystal was relaxed beforehand in r²SCAN+rVV10 in VASP. The learned potential PET-MAD ranked its faces and endings, and with D3 chose the arrangement, and but for magnetic metals and some other magnets set the film's thinning and inner displacements and each slab's far face, which DFT holds as they are. r²SCAN+rVV10 in our DFT code (PAW, 480 eV, dipole correction) relaxed up to 6 Å on each side of the interface, and the same atoms of each slab alone, for up to three pairs of endings. The values are those of the pair with the highest work of separation less the cost of its two cuts, which is the potential's less what the bare slabs gain in DFT.", "check_against_measurements": {"summary": "The works were compared with published values for 30 pairs. The 6 pairs of solid elements, whose values rest on estimated surface energies, were 0.27 J/m² off (root mean square), but the 24 of a metal on a carbide, nitride or boride, mostly measured as liquid drops and then raised by 28% (the median by which the solid metals' calculated surface energies exceed their liquids' measured surface tensions), were 1.3 J/m² too high on average, and their differences hardly beat predicting none (1.15 against 1.26 J/m²). The work functions of 41 faces, nearly all of elements, were 0.31 eV off, and 0.11 eV too low on average. Works between other compounds, and the distance, are unchecked. About a fifth of the library was added after this comparison: most of its magnets, ordered alloys and semimetals, every crystal of over 24 atoms, and those with Pr, Nd or a noble gas.", "properties": {"work of separation": {"bar": "missed, with an error in a change of 1.18 J/m², against a bar of 0.45 and 1.44 for predicting no change", "least_change_taken_as_resolved": "1.45 J/m²"}, "contact potential": {"bar": "missed, with an error in a change of 0.41 eV, against a bar of 0.30 and 0.82 for predicting no change", "least_change_taken_as_resolved": "0.45 eV"}}}, "warnings": ["Nothing tests how far the two crystals would react in time, or whether this interface could be grown. Other faces, endings or oxygen contents can give very different values."], "caution": "Some of these results are doubtful; see the notes after them.", "substrate": {"formula": "TiSi2", "space_group": "Cmcm", "lattice_lengths_A": [3.522, 13.501, 3.563], "face": "(021)", "cells_in_the_ending": 1, "outer_planes_before_relaxing": "Si, Si at 0.4 Å, Ti₂ at 1.2 Å, Si at 1.9 Å", "on_the_relaxed_bare_face": "each element's outermost atom lies at a depth of 0.0 Å for Si and 1.0 Å for Ti", "bare_work_function_eV": 4.9}, "film": {"formula": "ZrMo2", "space_group": "Fd-3m", "lattice_lengths_A": [7.587, 7.587, 7.587], "face": "(110)", "cells_in_the_ending": 1, "outer_planes_before_relaxing": "Mo₂, Zr₂Mo₂ at 1.3 Å, Mo₂ at 2.7 Å", "on_the_relaxed_bare_face": "each element's outermost atom lies at a depth of 0.0 Å for Mo and 1.2 Å for Zr", "note": "The lattice lengths are the unstrained crystal's, and the bare levels the strained film's.", "bare_work_function_eV": 3.82}, "fit": "2 cells of ZrMo₂(110) on 3 of TiSi₂(021), with [1-12] along [31-2], in 80.7 Å² and 132 atoms; the film is strained by +0.6% and −1.5% in the plane and +0.4% along its normal", "values": {"work_of_separation_J_per_m2": 4.55, "shortest_distance_across_A": 2.41, "contact_potential_eV": -1.08}, "standard_errors": {"work_of_separation_J_per_m2": 0.09, "contact_potential_eV": 0.14, "shortest_distance_across_A": 0.06}, "definitions": {"work_of_separation_J_per_m2": "The energy to part the interface into two relaxed slabs, with the film still strained.", "shortest_distance_across_A": "The shortest distance between an atom of the substrate and one of the film.", "contact_potential_eV": "The film's work function less the substrate's, on the bare faces that join.", "standard_errors": "Rough allowances for tied endings, a field in a slab, charge in r²SCAN's bands or a semimetal's gap on the k-mesh. They aren't statistical, and leave out the method's own error."}, "search": ["the learned potential PET-MAD, with D3's dispersion, relaxed 32 placings of 3 pairs of endings, and has a work of separation of 4.84 J/m² for this one", "TiSi₂ ends, before relaxing and in one cell of its face, in Si, Si at 0.4 Å, Ti₂ at 1.2 Å, Si at 1.9 Å", "ZrMo₂ ends, before relaxing and in one cell of its face, in Mo₂, Zr₂Mo₂ at 1.3 Å, Mo₂ at 2.7 Å"], "other_endings": ["in the same DFT with ZrMo₂ ending in Mo, Zr₂Mo₂ at 1.3 Å, Mo₂ at 2.7 Å (the cut goes through a plane of Mo₂, and leaves it partly filled, with Mo), which ranks 0.12 J/m² behind: contact potential −0.80 eV and work of separation 4.37 J/m², with a bare work function of 4.10 eV for ZrMo₂ and Mo–Si nearest across (its joined cell's furthest atom, of Si, moved 1.75 Å; less sure, for a rearranged joined cell)", "in the same DFT with ZrMo₂ ending in Zr₂Mo₂, Mo₂ at 1.3 Å, Zr₂Mo₂ at 2.7 Å, which ranks 0.23 J/m² behind: contact potential −0.93 eV and work of separation 4.26 J/m², with a bare work function of 3.97 eV for ZrMo₂ and Mo–Si nearest across (its joined cell's furthest atom, of Si, moved 1.70 Å; less sure, for a rearranged joined cell)", "another pair of endings ties with the first, in this ranking or in the potential's alone, so its values could have come first"], "bonding": "shortest distance across 2.41 Å (Mo–Si, the film's atom first); contacts within 1.17 times their covalent radii and 0.7 Å of both atoms' shortest: Mo–Si 29.8 per nm² at 2.41–3.08 Å, Zr–Si 9.9 per nm² at 2.58–2.85 Å, Mo–Ti 9.9 per nm² at 2.66–3.17 Å", "structure": {"cell_A": [[5.284, 7.633, 0.0], [-5.284, 7.633, 0.0], [0.0, 0.0, 38.4]], "symbols": "Si Si Ti Ti Si Si Si Si Ti Ti Si Si Si Si Ti Ti Si Si Si Si Ti Ti Si Si Si Si Ti Ti Si Si Si Si Ti Ti Si Si Si Si Ti Ti Si Si Si Si Ti Ti Si Si Si Si Ti Ti Si Si Si Si Ti Ti Si Si Si Si Ti Ti Si Si Si Si Ti Ti Si Si Zr Zr Mo Mo Mo Mo Zr Zr Mo Mo Mo Mo Zr Zr Mo Mo Mo Mo Zr Zr Mo Mo Mo Mo Zr Zr Mo Mo Mo Mo Zr Zr Mo Mo Mo Mo Zr Zr Mo Mo Mo Mo Zr Zr Mo Mo Mo Mo Zr Zr Mo Mo Mo Mo Zr Zr Mo Mo Mo Mo", "substrate_atoms": 72, "positions_from_the_learned_potential_A": [[1.76, 10.29, 6.94], [-3.52, 6.15, 7.29], [-0.0, 8.67, 7.99], [-0.0, 11.91, 8.21], [0.0, 14.5, 8.81], [1.76, 10.08, 9.24], [1.76, 12.31, 10.04], [0.0, 7.74, 10.44], [-0.0, 10.3, 11.11], [-0.0, 13.61, 11.38], [1.76, 8.54, 12.0], [1.76, 11.66, 12.36], [-3.52, 6.25, 13.2], [0.0, 9.34, 13.57], [0.02, 11.89, 14.22], [-5.25, 7.59, 14.49], [1.76, 10.08, 15.23], [-3.52, 5.54, 15.5], [-0.03, 7.83, 16.37], [-0.01, 10.88, 16.72], [0.01, 13.47, 17.36], [1.77, 9.09, 17.86], [1.74, 11.79, 18.34], [-3.48, 10.03, 19.04], [-1.76, 10.29, 6.94], [3.52, 6.15, 7.29], [-3.52, 8.67, 7.99], [1.76, 4.28, 8.21], [1.76, 6.87, 8.81], [-1.76, 10.08, 9.24], [-1.76, 12.31, 10.04], [-3.52, 7.74, 10.44], [1.76, 2.67, 11.11], [1.76, 5.97, 11.38], [-1.76, 8.54, 12.0], [-1.76, 11.66, 12.36], [3.52, 6.25, 13.2], [-3.52, 9.37, 13.56], [1.76, 4.35, 14.17], [1.77, 7.58, 14.45], [-1.79, 10.19, 15.1], [3.6, 5.61, 15.48], [-3.53, 7.61, 16.5], [1.77, 3.47, 16.64], [1.76, 6.08, 17.03], [-1.84, 9.15, 17.4], [3.09, 4.76, 18.64], [4.01, 7.66, 18.86], [-0.0, 2.65, 6.94], [-0.0, 6.15, 7.29], [3.52, 8.67, 7.99], [-1.76, 4.28, 8.21], [-1.76, 6.87, 8.81], [-0.0, 2.44, 9.24], [-0.0, 4.68, 10.04], [3.52, 7.74, 10.44], [-1.76, 2.67, 11.11], [-1.76, 5.97, 11.38], [-0.0, 0.9, 12.0], [-0.0, 4.03, 12.36], [0.0, 6.25, 13.2], [3.53, 9.34, 13.57], [-1.78, 4.25, 14.22], [-1.79, 7.59, 14.49], [0.03, 2.56, 15.1], [-0.08, 5.61, 15.48], [3.56, 7.83, 16.38], [-1.75, 3.26, 16.72], [-1.77, 5.84, 17.36], [0.1, 1.54, 17.42], [0.43, 4.75, 18.64], [-0.47, 7.67, 18.86], [-0.87, 5.96, 31.41], [1.79, 11.56, 31.41], [0.48, 1.11, 31.46], [-2.16, 8.77, 31.28], [-3.54, 6.87, 30.31], [-0.83, 10.66, 30.29], [-3.52, 9.71, 28.85], [-0.86, 7.81, 28.85], [-2.19, 4.95, 28.9], [0.45, 12.57, 28.9], [-0.87, 10.67, 27.53], [-3.51, 6.84, 27.53], [-0.87, 5.89, 26.2], [1.77, 11.62, 26.2], [0.45, 1.12, 26.2], [-2.19, 8.76, 26.2], [-3.51, 6.85, 24.85], [-0.87, 10.66, 24.85], [-3.51, 9.7, 23.49], [-0.89, 7.81, 23.52], [-2.21, 4.96, 23.52], [0.47, 12.59, 23.51], [-0.85, 10.66, 22.17], [-3.51, 6.89, 22.11], [-0.93, 5.88, 20.87], [1.77, 11.62, 20.95], [0.38, 1.12, 20.72], [-2.12, 8.74, 20.74], [-3.52, 7.17, 19.11], [-0.57, 10.67, 19.23], [-0.87, 13.6, 31.41], [1.79, 3.92, 31.41], [0.48, 8.74, 31.46], [3.12, 8.77, 31.28], [1.74, 6.87, 30.31], [-0.83, 3.03, 30.29], [1.77, 9.71, 28.85], [4.42, 7.81, 28.85], [3.09, 4.95, 28.9], [0.45, 4.94, 28.9], [-0.87, 3.04, 27.53], [1.77, 6.84, 27.53], [-0.87, 13.53, 26.2], [1.77, 3.98, 26.2], [0.45, 8.76, 26.2], [3.09, 8.76, 26.2], [1.77, 6.85, 24.85], [-0.87, 3.03, 24.85], [1.77, 9.73, 23.56], [4.43, 7.8, 23.52], [3.12, 4.94, 23.54], [0.42, 4.94, 23.54], [-0.89, 3.02, 22.16], [1.77, 6.85, 22.25], [-0.81, 13.5, 20.86], [1.77, 4.02, 21.03], [0.5, 8.8, 20.91], [3.05, 8.8, 20.9], [1.77, 6.68, 19.65], [-1.23, 3.06, 19.22]], "relaxed_positions_A": [[1.76, 10.29, 6.94], [-3.52, 6.15, 7.29], [-0.0, 8.67, 7.99], [-0.0, 11.91, 8.21], [0.0, 14.5, 8.81], [1.76, 10.08, 9.24], [1.76, 12.31, 10.04], [0.0, 7.74, 10.44], [-0.0, 10.3, 11.11], [-0.0, 13.61, 11.38], [1.76, 8.54, 12.0], [1.76, 11.66, 12.36], [-3.52, 6.25, 13.2], [0.0, 9.35, 13.6], [0.01, 11.91, 14.24], [-5.26, 7.6, 14.52], [1.76, 10.13, 15.26], [-3.52, 5.58, 15.52], [-0.03, 7.86, 16.4], [-0.02, 10.95, 16.78], [-0.01, 13.51, 17.39], [1.76, 9.13, 17.84], [1.75, 11.82, 18.41], [-3.49, 9.98, 19.12], [-1.76, 10.29, 6.94], [3.52, 6.15, 7.29], [-3.52, 8.67, 7.99], [1.76, 4.28, 8.21], [1.76, 6.87, 8.81], [-1.76, 10.08, 9.24], [-1.76, 12.31, 10.04], [-3.52, 7.74, 10.44], [1.76, 2.67, 11.11], [1.76, 5.97, 11.38], [-1.76, 8.54, 12.0], [-1.76, 11.66, 12.36], [3.52, 6.25, 13.2], [-3.52, 9.37, 13.59], [1.76, 4.36, 14.19], [1.76, 7.61, 14.47], [-1.79, 10.21, 15.13], [3.58, 5.66, 15.5], [-3.53, 7.64, 16.55], [1.77, 3.52, 16.68], [1.76, 6.13, 17.11], [-1.86, 9.2, 17.45], [3.08, 4.73, 18.7], [4.03, 7.69, 18.91], [-0.0, 2.65, 6.94], [-0.0, 6.15, 7.29], [3.52, 8.67, 7.99], [-1.76, 4.28, 8.21], [-1.76, 6.87, 8.81], [-0.0, 2.44, 9.24], [-0.0, 4.68, 10.04], [3.52, 7.74, 10.44], [-1.76, 2.67, 11.11], [-1.76, 5.97, 11.38], [0.0, 0.9, 12.0], [0.0, 4.03, 12.36], [0.0, 6.25, 13.2], [3.52, 9.35, 13.6], [-1.77, 4.28, 14.24], [-1.78, 7.6, 14.52], [0.03, 2.58, 15.14], [-0.06, 5.66, 15.51], [3.56, 7.87, 16.41], [-1.75, 3.32, 16.78], [-1.75, 5.88, 17.39], [0.11, 1.59, 17.48], [0.45, 4.71, 18.68], [-0.51, 7.69, 18.91], [-0.88, 5.94, 31.5], [1.79, 11.54, 31.5], [0.48, 1.09, 31.55], [-2.16, 8.75, 31.37], [-3.55, 6.85, 30.4], [-0.83, 10.64, 30.38], [-3.52, 9.69, 28.94], [-0.87, 7.79, 28.94], [-2.2, 4.93, 28.99], [0.44, 12.55, 28.99], [-0.88, 10.65, 27.62], [-3.52, 6.82, 27.62], [-0.88, 5.87, 26.29], [1.77, 11.6, 26.29], [0.44, 1.1, 26.29], [-2.2, 8.74, 26.29], [-3.52, 6.83, 24.94], [-0.88, 10.64, 24.94], [-3.52, 9.67, 23.57], [-0.9, 7.77, 23.58], [-2.21, 4.92, 23.58], [0.46, 12.56, 23.58], [-0.86, 10.64, 22.24], [-3.52, 6.84, 22.19], [-0.93, 5.84, 20.9], [1.76, 11.54, 21.0], [0.39, 1.09, 20.82], [-2.14, 8.72, 20.84], [-3.52, 7.12, 19.16], [-0.57, 10.69, 19.28], [-0.88, 13.58, 31.5], [1.79, 3.9, 31.5], [0.48, 8.73, 31.55], [3.12, 8.75, 31.37], [1.73, 6.85, 30.4], [-0.83, 3.01, 30.38], [1.76, 9.69, 28.94], [4.42, 7.79, 28.94], [3.09, 4.93, 28.99], [0.44, 4.92, 28.99], [-0.88, 3.02, 27.62], [1.77, 6.82, 27.62], [-0.88, 13.51, 26.29], [1.77, 3.96, 26.29], [0.44, 8.74, 26.29], [3.09, 8.74, 26.29], [1.77, 6.83, 24.94], [-0.88, 3.01, 24.94], [1.77, 9.69, 23.63], [4.43, 7.78, 23.57], [3.11, 4.91, 23.61], [0.42, 4.91, 23.61], [-0.89, 3.01, 22.23], [1.76, 6.8, 22.31], [-0.82, 13.47, 20.91], [1.76, 4.01, 21.1], [0.49, 8.76, 20.97], [3.04, 8.76, 20.97], [1.76, 6.66, 19.71], [-1.23, 3.07, 19.28]], "largest_force_eV_per_A": 0.037}, "notes_on_the_results": {"warnings": ["The joined cell has rearranged, moving an atom of Si in TiSi₂ by 2.7 Å, and another search could end elsewhere."]}, "run_times": ["structure search with the learned potential PET-MAD and D3 (132 atoms): 502 s on 16 vCPUs (AMD EPYC).", "r²SCAN+rVV10 relaxation of a slab in our DFT code, 7 runs (60 to 132 atoms): 31 to 512 s each on 16 vCPUs (AMD EPYC, Intel Xeon).", "r²SCAN+rVV10 single point of a slab in our DFT code, 7 runs (60 to 132 atoms): 38 to 400 s each on 16 vCPUs (AMD EPYC, Intel Xeon)."]}